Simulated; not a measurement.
{"formula": "HgGeS", "space_group": "Pmmn", "property": "Seebeck coefficient against doping and temperature", "of": {"carriers": "electrons"}, "method": {"name": "Boltzmann equation at a constant relaxation time, on HSE06's bands with spin–orbit coupling, as our own script fitted them to its levels and r²SCAN's", "program": "The DFT code and BoltzTraP2 26.3.1", "known_error": "In our tests on five undoped semimetals at 300 K, it had the wrong sign in two, and missed the measured coefficients by 8 to 79 μV/K, while it gave another, Fe₂VAl, a false gap of about 1 eV. In later tests with the DFT code on ScAs and WSi₂, whose bands overlap by over 1 eV, it had the right signs, and missed their small coefficients by up to 7 μV/K. Our only test on a doped crystal whose bands overlap by over 0.1 eV in r²SCAN was Cu₃SbSe₄, which is really a semiconductor, and there it missed measured coefficients by up to 370 μV/K."}, "notes": ["BoltzTraP2 interpolated the bands from 601 k-points that symmetry leaves distinct, and misses further points near the edges by about 3 meV.", "Each mass is that of one parabolic band with as many electrons and the same conductivity or Seebeck coefficient. Those are of the electrons alone, and count the undoped crystal's own among them.", "The values without an axis are for grains of all orientations side by side.", "While one sign of carrier conducts, the coefficient depends on how the relaxation time changes with energy, and not on its length. The second set of values has scattering in proportion to the density of states, which in doped crystals missed measurements by more, nearly always falling short, and sometimes had the wrong sign. Among undoped semimetals it had the measured sign in CoSi, NbP, NbAs, TaAs and ScAs, but on r²SCAN's bands not in Fe₂VAl.", "Doping only moves the Fermi level in the static crystal's bands, which is crude at 10²¹ per cm³. Phonon drag and polarons are left out, and whether the crystal can be so doped or so heated isn't calculated."], "caution": "Some of these results are doubtful; see the notes after them.", "values": {"net_doping_per_cm3": [1e+18, 1e+19, 1e+20, 1e+21], "seebeck_coefficient_microvolt_per_K": {"300 K": [-3, -4, -10, -31], "600 K": [-5, -6, -18, -58], "900 K": [-10, -12, -27, -77]}, "seebeck_coefficient_with_scattering_by_density_of_states_microvolt_per_K": {"300 K": [-16, -16, -20, 1], "600 K": [-19, -20, -24, 9], "900 K": [-12, -12, -16, 7]}, "seebeck_coefficient_by_axis_microvolt_per_K": {"a": {"300 K": [-14, -15, -17, -29], "600 K": [-28, -28, -34, -56], "900 K": [-43, -44, -52, -77]}, "b": {"300 K": [9, 8, -1, -25], "600 K": [22, 21, 5, -46], "900 K": [31, 30, 12, -62]}, "c": {"300 K": [-1, -2, -8, -41], "600 K": [-6, -7, -18, -72], "900 K": [-18, -20, -35, -92]}}, "conductivity_over_relaxation_time_1e18_per_ohm_m_s": {"300 K": [36, 36, 38, 100], "600 K": [39, 39, 40, 99], "900 K": [44, 44, 45, 97]}, "conductivity_over_relaxation_time_by_axis_1e18_per_ohm_m_s": {"a": {"300 K": [46, 46, 51, 140], "600 K": [49, 49, 53, 140], "900 K": [53, 54, 58, 140]}, "b": {"300 K": [37, 37, 37, 80], "600 K": [41, 41, 40, 78], "900 K": [48, 48, 46, 76]}, "c": {"300 K": [25, 25, 26, 81], "600 K": [27, 27, 27, 79], "900 K": [30, 30, 31, 78]}}, "undoped_seebeck_coefficient_microvolt_per_K": {"300 K": -3, "600 K": -5, "900 K": -10}, "undoped_seebeck_coefficient_with_scattering_by_density_of_states_microvolt_per_K": {"300 K": -16, "600 K": -19, "900 K": -12}, "undoped_seebeck_coefficient_by_axis_microvolt_per_K": {"a": {"300 K": -14, "600 K": -27, "900 K": -43}, "b": {"300 K": 9, "600 K": 22, "900 K": 32}, "c": {"300 K": -1, "600 K": -5, "900 K": -18}}, "undoped_conductivity_over_relaxation_time_1e18_per_ohm_m_s": {"300 K": 36, "600 K": 39, "900 K": 44}, "undoped_conductivity_over_relaxation_time_by_axis_1e18_per_ohm_m_s": {"a": {"300 K": 46, "600 K": 49, "900 K": 53}, "b": {"300 K": 37, "600 K": 41, "900 K": 48}, "c": {"300 K": 25, "600 K": 27, "900 K": 30}}, "undoped_carriers_of_each_sign_per_cm3": {"300 K": 1.6e+20, "600 K": 1.7e+20, "900 K": 2e+20}, "fermi_level_above_the_conduction_band_bottom_eV": {"300 K": [0.19, 0.2, 0.24, 0.55], "600 K": [0.2, 0.2, 0.24, 0.53], "900 K": [0.2, 0.2, 0.24, 0.51]}, "conductivity_mass_in_electron_masses": {"300 K": [0.23, 0.23, 0.23, 0.28], "600 K": [0.23, 0.23, 0.23, 0.29], "900 K": [0.24, 0.24, 0.24, 0.3]}, "seebeck_mass_in_electron_masses": {"300 K": [0.5, 0.5, 0.49, 1.0], "600 K": [0.51, 0.51, 0.51, 1.0], "900 K": [0.56, 0.57, 0.59, 0.97]}, "highest_power_factor_over_relaxation_time_1e10_W_per_m_K2_s": {"300 K": 10, "600 K": 33, "900 K": 58}, "doping_at_that_power_factor_per_cm3": {"300 K": 1e+21, "600 K": 1e+21, "900 K": 1e+21}, "seebeck_coefficient_at_that_power_factor_microvolt_per_K": {"300 K": -31, "600 K": -58, "900 K": -77}, "overlap_of_these_bands_eV": 0.44}, "structure": {"origin_choice": 2, "cell": {"a": 3.516, "b": 5.369, "c": 7.551}, "sites": [["Hg", "2a", 0.25, 0.25, 0.0412], ["Ge", "2b", 0.25, 0.75, 0.6125], ["S", "2a", 0.25, 0.25, 0.6069]], "relaxed_in": "r²SCAN+rVV10", "starting_structure": "a calculated one from the Alexandria database"}, "ground_state": {"method": "r²SCAN+rVV10", "program": "dft", "energy_above_hull_meV_per_atom": 83, "magnetic_order": "none"}, "notes_on_the_results": {"notes": ["The bands are r²SCAN's, corrected by a fit to HSE06's own levels at 74 k-points. Near the edges the fit misses a point that is left out of it by about 9 meV, on average.", "The bands have an overlap of 0.44 eV, against an overlap of 0.32 eV in r²SCAN with spin–orbit coupling. A narrow gap or an overlap can change much with the method, and these results with it.", "Within 0.3 eV of their bottom, the conduction bands have minima at a point near k = (0.47, 0.43, 0) (4 valleys) and at the zone-boundary point k = (0.5, 0.5, 0) (one valley, 0.03 eV higher). Here k is in the reciprocal axes of the conventional cell. Valleys with a barrier of under 15 meV between them count as one.", "If the real crystal has a gap, even HSE06 may leave it too narrow or closed, since the structure was relaxed without one, which can move the bonds that set it.", "The undoped crystal's own electrons and holes change the coefficient by 10 μV/K or more up to 10²⁰ per cm³ at 300 K, up to 10²⁰ at 600 K and up to 10²⁰ at 900 K, and the second set's often at heavier doping and lower temperature too. Those values hang on the overlap, and on giving electrons and holes the same relaxation time.", "The undoped values hang on the overlap, and the coefficient above all on the assumption that electrons and holes have the same relaxation time.", "The highest power factor is sought among the dopings of 10¹⁷ to 10²¹ per cm³ that give the coefficient the carriers' own sign, and leave the Fermi level within 0.5 eV of the overlap. At 300, 600 and 900 K it is still rising at one of those limits. At 300, 600 and 900 K its coefficient is under 100 μV/K in size, so the carriers' own conduction of heat would leave a poor thermoelectric.", "The remaining notes are on the crystal's structure and ground state.", "The crystal's relaxation began in space group P2_1/m with 6 atoms in the primitive cell, and ended within 0.03 Å of the higher symmetry of space group Pmmn."]}, "run_times": {"this_property": ["r²SCAN single point, 2 runs (6 atoms): 5 s (60 k-points) and 17 s (616 k-points) on 4 vCPUs (AMD EPYC).", "r²SCAN single point with band energies, 2 runs (6 atoms, 320 k-points): 11 s (bands at 421 k-points) and 21 s (bands at 1,436 k-points) on 16 vCPUs (AMD EPYC).", "r²SCAN single point with band energies (6 atoms, 320 k-points, bands at 29 k-points): 12 s on 4 vCPUs (AMD EPYC).", "r²SCAN+SOC single point with band energies, 8 runs (6 atoms, 360 k-points): from 13 s (bands at 9 k-points) to 33 s (bands at 152 k-points) on 16 vCPUs (AMD EPYC), summing to 2.9 min.", "Gaussian-process model of a hybrid's correction to the bands, 4 runs: 1 to 2 s each on 4 vCPUs (AMD EPYC), summing to 5 s.", "HSE06+SOC single point with band energies, 3 runs (6 atoms, 36 k-points, light settings): from 54 s (bands at 18 k-points) to 68 s (bands at 22 k-points) on 16 vCPUs (AMD EPYC), summing to 3.1 min.", "BoltzTraP2, band interpolation and Boltzmann transport (6 atoms, 6 bands, 601 irreducible k-points): 6 s on 4 vCPUs (AMD EPYC).", "BoltzTraP2, band interpolation and search for valleys (6 atoms, 6 bands, 601 irreducible k-points): 4 s on 4 vCPUs (AMD EPYC).", "Together these used 1.8 vCPU-hours."]}}